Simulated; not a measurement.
{"formula": "CaCd2P2", "space_group": "P-3m1", "property": "refractive index and optical absorption", "method": {"name": "r²SCAN by independent particles, moved to HSE06's gap, without excitons, local fields, phonons or spin–orbit coupling", "program": "dft", "known_error": "In our tests on 54 crystals with direct gaps over 1.2 eV, it missed the refractive index measured below the gap by 3% on average, while Abbe numbers were about a quarter too high, and absorption near the edge was often only half the measured."}, "notes": ["The onsets share the error of HSE06's gap. In our tests on 150 semiconductors to which it gave 1 to 4 eV, HSE06 missed the measured gap by 0.3 eV on average, and was up to about 1 eV too narrow in ionic ones.", "The remaining notes are on the crystal's structure and ground state.", "The gap in r²SCAN is typically 20 to 30% too narrow, by our tests."], "caution": "Some of these results are doubtful; see the notes after them.", "structure": {"cell": {"a": 4.288, "c": 7.043}, "sites": [["Ca", "1a", 0, 0, 0], ["Cd", "2d", "1/3", "2/3", 0.3617], ["P", "2d", "1/3", "2/3", 0.7592]], "relaxed_in": "r²SCAN", "starting_structure": "a measured one from the Crystallography Open Database"}, "values": {"refractive_index_at_long_wavelengths": 3.12, "electronic_permittivity": 9.72, "refractive_index_at_589_nm": 3.66, "birefringence_at_long_wavelengths": 0.002, "birefringence_at_589_nm": 0.006, "abbe_number": null, "onset_of_direct_absorption_at_1_per_μm_eV": 1.66, "onset_above_band_gap_eV": 0.06, "onset_of_direct_absorption_at_10_per_μm_eV": 2.46, "direct_absorption_at_589_nm_per_μm": 5.6, "efficiency_of_an_ideal_solar_cell_0.5_μm_thick_by_direct_absorption_percent": 28.1}, "ground_state": {"method": "r²SCAN", "program": "dft", "energy_above_hull_meV_per_atom": 0, "magnetic_order": "none"}, "notes_on_the_results": {"notes": ["Every transition is moved up by 0.26 eV, which makes the least direct gap 1.60 eV, as in HSE06. That is also its band gap.", "The transition across r²SCAN's least direct gap, at Γ, is allowed: its Kane energy 2|p|²/m is 6.29 eV, as a mean over polarisations (9.4 across c and 0.00 along c). That is summed over the 2 transitions within about 0.03 eV of the lowest. Another strong transition lies only 0.07 eV higher, and isn't counted.", "The polarisations' onsets lie close together: their spread, from where one reaches 1 per μm to where all do, is 0.06 eV.", "Up to 9 eV, the mean ε₂, smoothed, has a peak of 20 at 4.1 eV.", "Light of 589 nm lies above the direct gap, so the index there is the real part of a complex one, which we haven't tested and which can change fast with the wavelength. The mean index rises by 0.2194 from 656 to 486 nm, for an Abbe number of 12.1, which doesn't count, since the crystal absorbs at or near those wavelengths.", "Sunlight (AM1.5G) offers 25.6 mA/cm² above the band gap of 1.60 eV, of which a film 500 nm thick on a mirror, with no reflection at its front, absorbs 23.6. With only the radiative loss of a perfect absorber with that gap, a film's efficiency would be 28.1%."]}, "run_times": {"this_property": ["HSE06 single point with band energies (5 atoms, 196 k-points, bands at 1 k-point): 24 s on 16 vCPUs (AMD EPYC).", "r²SCAN single point with independent-particle optics, 2 runs (5 atoms, 196 k-points): 7 s (1 k-point for the optics, 13 empty bands) and 2.9 min (27 empty bands) on 4 vCPUs (AMD EPYC).", "Together these used 18 vCPU-minutes."]}}